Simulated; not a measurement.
{"formula": "Mg3TeO6", "space_group": "P2_1/c", "property": "electric field gradients and quadrupole couplings", "method": {"name": "r²SCAN", "program": "dft", "known_error": "In our tests on 74 crystals, 83 quadrupole couplings of various elements lay typically 10% from the measured ones, and within 25% four times in five, though small ones can be far off."}, "notes": ["The gradients are for atoms at rest. Vzz is the tensor's principal value of largest size. A coupling is the size of eQVzz/h, for the isotope's tabulated quadrupole moment Q (Stone, IAEA, INDC(NDS)-0833, 2021). A site's number counts its element's sites in the structure's order.", "Spin–orbit coupling is left out, which can move the gradients at and beside Te. In our tests it moved some heavy elements' by next to nothing, and Bi's in Bi₂Se₃ by over half.", "The remaining notes are on the crystal's structure and ground state.", "The gap in r²SCAN is typically 20 to 30% too narrow, by our tests."], "caution": "Some of these results are doubtful; see the notes after them.", "values": {"sites": {"Mg1": {"Vzz_1e21_V_per_m2": 2.12, "asymmetry": 0.93, "Vzz_axis": "at 83° to its shortest bond (to O)", "isotope": "25Mg", "quadrupole_coupling_size_MHz": 10.2, "highest_NQR_line_MHz": 2.74}, "Mg2": {"Vzz_1e21_V_per_m2": -1.74, "asymmetry": 0.6, "Vzz_axis": "at 35° to its shortest bond (to O)", "isotope": "25Mg", "quadrupole_coupling_size_MHz": 8.36, "highest_NQR_line_MHz": 2.36}, "Te": {"Vzz_1e21_V_per_m2": -0.75, "asymmetry": 1.0}, "O1": {"Vzz_1e21_V_per_m2": 10.5, "asymmetry": 0.02, "isotope": "17O", "quadrupole_coupling_size_MHz": 6.48, "highest_NQR_line_MHz": 1.94}, "O2": {"Vzz_1e21_V_per_m2": 10.7, "asymmetry": 0.13, "isotope": "17O", "quadrupole_coupling_size_MHz": 6.62, "highest_NQR_line_MHz": 1.98}, "O3": {"Vzz_1e21_V_per_m2": 10.1, "asymmetry": 0.22, "isotope": "17O", "quadrupole_coupling_size_MHz": 6.26, "highest_NQR_line_MHz": 1.86}}}, "structure": {"cell": {"a": 5.126, "b": 5.285, "c": 9.14, "beta": 123.32}, "sites": [["Mg", "2a", 0, 0, 0], ["Mg", "4e", 0.2193, 0.0486, 0.7295], ["Te", "2d", 0.5, 0, 0.5], ["O", "4e", 0.1376, 0.1789, 0.4511], ["O", "4e", 0.2374, 0.7037, 0.4102], ["O", "4e", 0.4008, 0.0849, 0.2689]], "relaxed_in": "r²SCAN", "starting_structure": "a calculated one from the Open Quantum Materials Database"}, "ground_state": {"method": "r²SCAN", "program": "dft", "energy_above_hull_meV_per_atom": 49, "magnetic_order": "none"}, "notes_on_the_results": {"notes": ["Where the asymmetry is near 1, Vzz's sign and axis say little.", "The remaining notes are on the crystal's structure and ground state.", "The crystal lies 49 meV per atom above another structure of this formula, one from the Materials Project in space group R-3."]}, "run_times": {"this_property": ["r²SCAN single point with electric field gradients (20 atoms, 200 k-points): 7 s on 16 vCPUs (AMD EPYC)."]}}